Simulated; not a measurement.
{"formula": "Cr3SnN", "space_group": "P-4m2", "property": "surface energy and work function", "of": {"face": "(0 0 1)", "terminations": ["Cr, with N at 0.16 Å beneath it as cut", "CrSn, with Cr at 1.86 Å beneath it as cut"]}, "method": {"name": "r²SCAN on a slab", "program": "dft", "known_error": "In our r²SCAN tests on four faces of Fe and Ni, work functions were 0.25 to 1.0 eV too low, and Fe's mean surface energy matched measurement; other magnets' are untested."}, "notes": ["The slab was started in the crystal's magnetic order, and no other was tried at the face.", "The surface stress is rough: in our test on one face of a metal, it went from 0.8 to 1.9 N/m with the mesh and the thickness.", "The moments are sizes, for each element's outermost atoms, however deep those lie. Each is within a sphere whose radius is about 0.4 of its atom's shortest bond, so a change in that bond at the face changes the value by that alone.", "The cut breaks 23.3 Cr–Cr (2.78 to 3.01 Å), 23.3 Cr–Sn (2.78 to 3.01 Å) and 5.8 Cr–N (2.02 Å) bonds per nm², for the two new faces together.", "The slab's two sides differ, so its energy and stress are their means, and any pair of numbers is in the order of the terminations.", "The slab is bare and stoichiometric. A learned potential (PET-OMat) chose its cut and starting positions, from which r²SCAN relaxed it, with its middle held. A reconstruction may have been missed, and no other thickness was tried.", "The values leave out spin–orbit coupling.", "The remaining notes are on the crystal's structure and ground state.", "A non-collinear magnetic order, of which none was calculated, may be lower.", "r²SCAN can give a metal moments that are too large, or that the real one lacks, and can choose the wrong order.", "r²SCAN's large moments on Cr made several metals' volumes over 5% too large in our tests.", "r²SCAN puts the magnetic metals Cr, Fe and Co too low in energy beside many of their compounds, so this crystal's energy above the hull may be too high."], "caution": "The crystal's structure or ground state is in some doubt; see the notes after the results.", "values": {"mean_surface_energy_J_per_m2": 1.22, "work_function_eV": [4.22, 4.19], "mean_tensile_surface_stress_averaged_over_directions_N_per_m": 3.2, "outer_atoms_move_out_from_slab_middle_A": [{"Cr": -0.14}, {"Cr": -0.06, "Sn": 0.12}], "moment_within_spheres_of_topmost_atoms_μB": [{"Cr": 2.91}, {"Cr": 2.79}], "their_moment_within_spheres_in_the_crystal_μB": [{"Cr": 2.69}, {"Cr": 2.59}]}, "structure": {"cell": {"a": 4.145, "c": 4.035}, "sites": [["Cr", "1a", 0, 0, 0], ["Cr", "2g", 0, 0.5, 0.4602], ["Sn", "1b", 0.5, 0.5, 0], ["N", "1d", 0, 0, 0.5]], "relaxed_in": "r²SCAN", "starting_structure": "a calculated one from the Materials Project", "slab": {"atoms": 20, "thickness_A": 16.1, "surface_cell": {"a": 4.14, "b": 4.14, "gamma": 90.0}}}, "ground_state": {"method": "r²SCAN", "program": "dft", "energy_above_hull_meV_per_atom": 103, "magnetic_order": "antiferromagnetic", "kind_of_order_is_decided_in_this_method": false}, "notes_on_the_results": {"notes": ["The remaining notes are on the crystal's structure and ground state.", "The crystal's relaxation began in space group Pm-3m with 5 atoms in the primitive cell, and didn't keep that symmetry.", "The magnetic order is undecided, since the lowest states are too close to rank with confidence."]}, "run_times": {"this_property": ["The learned potential PET-OMat, first guess at the structure, which DFT may not use (10 atoms): 11 s on 4 vCPUs (Intel Xeon).", "The learned potential PET-OMat, screening and relaxations of candidate slabs, 3 runs (at most 96 atoms): from 39 s (1 face) to 3.1 min (12 faces) on 16 vCPUs (AMD EPYC), summing to 4.5 min.", "r²SCAN relaxation in a fixed cell, 4 runs (spin-polarised, cell with vacuum): from 65 s (30 atoms, 45 k-points, 7 steps) to 3.1 min (40 atoms, 35 k-points, 7 steps) on 16 vCPUs, summing to 8.3 min.", "r²SCAN single point, 7 runs (spin-polarised): from 31 s (10 atoms, 1,568 k-points) to 4.6 min (40 atoms, 70 k-points, cell with vacuum) on 16 vCPUs, summing to 13 min.", "Together these used 6.9 vCPU-hours.", "These runs were for 4 cuts of its faces together."]}}